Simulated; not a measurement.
{"formula": "ZnSiN2", "space_group": "Pna2_1", "property": "the gap and the moments in a hybrid functional", "method": {"name": "a hybrid functional, starting from the crystal as relaxed in r²SCAN", "program": "dft", "settings": {"hybrid": "r2SCANh"}, "run_in": "r²SCANh", "as_run": ["The DFT code calculated the crystal as relaxed in r²SCAN, with no atom moved, in r²SCANh, which has 10% exact exchange at every range, with the rest of exchange and correlation from r²SCAN."], "in_general": "Bands and any moments are made self-consistent in the hybrid from the ground state's magnetic order, with atoms held and without spin–orbit coupling. The less a crystal screens, the more exact exchange it needs. In our tests against 125 nonmagnetic solids' measured gaps, HSE06 was mostly nearer where PBE0 gave under 5 eV, which averaged 0.5 too wide. PBE0 was nearer above. Beyond 6.5 eV both fell short. The DFT code gives the levels and the moments, and our own scripts find the band edges among them."}, "notes": ["The DFT code calculated the crystal as relaxed in r²SCAN, with no atom moved, in r²SCANh, which has 10% exact exchange at every range, with the rest of exchange and correlation from r²SCAN."], "values": {"band_gap_by_r²SCANh_in_eV": 4.68}, "structure": {"cell": {"a": 5.235, "b": 6.254, "c": 5.022}, "sites": [["Zn", "4a", 0.0836, 0.1245, 0], ["Si", "4a", 0.0727, 0.6251, 0.001], ["N", "4a", 0.0555, 0.5988, 0.3469], ["N", "4a", 0.1077, 0.1519, 0.4055]], "relaxed_in": "r²SCAN", "starting_structure": "a calculated one from the Materials Project"}, "notes_on_the_results": {"notes": ["Band gap (r²SCANh): 4.68 eV, indirect, from the zone-boundary point k = (0, 0.5, 0.5) to Γ. The least direct gap is 4.98 eV, at Γ. r²SCAN's own gap is 3.87 eV, and its least direct gap is 4.15 eV. Here k is in the reciprocal axes of the conventional cell."]}, "run_times": {"this_calculation": ["r²SCANh single point with band energies (16 atoms, 36 k-points, bands at 8 k-points): 27 s on 16 vCPUs (Intel Xeon)."]}}